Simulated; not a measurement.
{"formula": "AuZn2Sn4", "space_group": "R-3m", "property": "Mössbauer parameters", "of": {"nucleus": "119Sn"}, "method": {"name": "r²SCAN", "program": "dft", "known_error": "In our tests its isomer shifts missed 27 measured ones by 0.12 mm/s on average, and its splittings were typically a quarter off, and too large for tin(II)."}, "notes": ["The parameters are for atoms at rest. Velocities are for the γ ray of 23.87 keV. The splitting has the sign of eQVzz, for the excited level's tabulated quadrupole moment Q of −132 mb (Stone, IAEA, INDC(NDS)-0833, 2021). A site's number counts its element's sites in the structure's order.", "The isomer shift is against CaSnO₃ or SnO₂, from the density at the nucleus by a straight line that is fitted to the measured shifts of 27 sites. How well it ranks similar crystals hasn't been tested.", "Spin–orbit coupling is left out, which can move the gradients at and beside Au and Sn. In our tests it moved some heavy elements' by next to nothing, and Bi's in Bi₂Se₃ by over half.", "The remaining notes are on the crystal's structure and ground state.", "r²SCAN puts grey tin, the reference for Sn, about 0.1 eV per atom too far below white tin, the metal (against the real difference in Mehl et al., arXiv:2010.07168). So a metal's formation energy can be about 0.1 eV too high for each Sn atom, as our fit to measured intermetallics also finds, with a wide scatter. That changes its energy above the hull only where elemental Sn is a competing phase."], "structure": {"cell": {"a": 4.526, "c": 27.798}, "sites": [["Au", "3a", 0, 0, 0], ["Zn", "6c", 0, 0, 0.0948], ["Sn", "6c", 0, 0, 0.1981], ["Sn", "6c", 0, 0, 0.3759]], "relaxed_in": "r²SCAN", "starting_structure": "a calculated one from the Alexandria database"}, "values": {"sites": {"Sn1": {"isomer_shift_mm_per_s": 2.53, "quadrupole_splitting_mm_per_s": -0.23, "Vzz_1e21_V_per_m2": 2.72, "asymmetry": 0, "Vzz_axis": "along c (towards a neighbouring Zn)"}, "Sn2": {"isomer_shift_mm_per_s": 2.55, "quadrupole_splitting_mm_per_s": -0.14, "Vzz_1e21_V_per_m2": 1.66, "asymmetry": 0, "Vzz_axis": "along c"}}, "mean_isomer_shift_mm_per_s": 2.54}, "ground_state": {"method": "r²SCAN", "program": "dft", "energy_above_hull_meV_per_atom": 121, "magnetic_order": "none"}, "notes_on_the_results": {"notes": ["By Löwdin's projections, Sn1's valence shell holds 1.71 s and 2.79 p electrons, of which the p orbital along the axis of Vzz holds 0.93 electrons, and the two across it 0.93 each on average; Sn2's valence shell holds 1.75 s and 2.78 p electrons, of which the p orbital along the axis of Vzz holds 0.88 electrons, and the two across it 0.95 each on average. These counts move charge from anions to cations, so they compare only between sites with like neighbours, and to about 0.03 electron. In our tests an imbalance of under 0.2 electron followed the gradient poorly. In a few test crystals an s electron was worth about +3.6 mm/s of shift, and a p electron −0.4."]}, "run_times": {"this_property": ["r²SCAN single point with electric field gradients (7 atoms, 2,700 k-points): 17 s on 16 vCPUs (Intel Xeon).", "r²SCAN single point with electric field gradients (7 atoms, 1,372 k-points): 46 s on 4 vCPUs (Intel Xeon).", "r²SCAN single point (7 atoms, 578 k-points): 30 s on 4 vCPUs (Intel Xeon).", "Together these used 9.6 vCPU-minutes."]}}